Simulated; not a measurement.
{"formula": "PbC4NH5S2", "space_group": "P-1", "property": "band gap under pressure", "method": {"name": "r²SCAN, from cells of slightly less and more volume with the shape and atoms relaxed, at 0 K", "program": "dft", "known_error": "In our tests of r²SCAN on nine mostly stiff crystals without moments, the gap's dE/d ln V was on average 1.0 eV from the measured one and its dE/dP 7 meV per GPa, though a soft crystal's error per GPa can be many times that."}, "notes": ["The slopes leave out spin–orbit coupling, which can change them.", "The remaining notes are on the crystal's structure and ground state.", "The gap in r²SCAN is typically 20 to 30% too narrow, by our tests.", "With spin–orbit coupling a gap in r²SCAN is usually too narrow, so it needn't be nearer the real one than the gap without."], "caution": "Some of these results are doubtful; see the notes after them.", "values": {"gap_slope_with_pressure_meV_per_GPa": null, "gap_slope_with_log_volume_eV": -0.22, "least_direct_gap_slope_with_log_volume_eV": 0.24, "hydrostatic_bulk_modulus_GPa": null}, "structure": {"cell": {"a": 7.124, "b": 7.154, "c": 8.421, "alpha": 85.14, "beta": 65.92, "gamma": 61.74}, "sites": [["N", "2i", 0.1022, -0.1463, 0.2782], ["H", "2i", -0.0009, -0.0292, 0.2272], ["H", "2i", 0.0979, 0.7627, 0.5215], ["H", "2i", 0.1808, 0.0696, 0.4775], ["H", "2i", 0.2617, 0.8484, 0.2251], ["H", "2i", 0.4815, 0.1805, 0.4403], ["Pb", "2i", 0.1791, 0.4907, 0.1357], ["C", "2i", 0.0004, 0.0974, 0.5303], ["C", "2i", 0.4073, 0.4009, 0.6423], ["C", "2i", 0.4182, 0.5849, 0.6752], ["C", "2i", 0.4871, 0.3228, 0.4675], ["S", "2i", 0.3089, 0.2586, 0.8086], ["S", "2i", 0.313, 0.7141, 0.8857]], "relaxed_in": "r²SCAN", "starting_structure": "a measured one from the Crystallography Open Database"}, "ground_state": {"method": "r²SCAN", "program": "dft", "energy_above_hull_meV_per_atom": 148, "band_gap_eV": 2.4, "band_gap_with_spin_orbit_eV": 2.15, "magnetic_order": "none"}, "notes_on_the_results": {"notes": ["With 2% less and more volume (steps of 0.02 in ln V), and the shape and atoms relaxed, the pressure changes by +0.23 and −0.19 GPa, which is a bulk modulus of 10.4 GPa. Each 1% of volume changes a by 0.22%, b by 0.69% and c by 0.08%, and the angles too. Since layers, chains and molecules are too easily squeezed without dispersion forces, that modulus can't be trusted, and nor can a slope per GPa, so neither counts as a result.", "The r²SCAN gap changes by +4 meV when squeezed and by −5 meV when stretched, so dE/d ln V is −0.22 eV and dE/dP is 21.0 meV per GPa.", "The least direct gap changes by −6 meV when squeezed and by +4 meV when stretched, so its dE/d ln V is 0.24 eV and its dE/dP is −23.0 meV per GPa.", "A slope of under 1 eV in the volume is within the method's error, so even its sign is unsure.", "The remaining notes are on the crystal's structure and ground state.", "The crystal's relaxation moved far from the starting structure.", "Its cell's c ends 7% longer than in the measured structure from which it began, which is beyond the usual error."]}, "run_times": {"this_property": ["r²SCAN relaxation in a fixed cell, 11 runs (26 atoms, 120 k-points): from 12 s (1 step) to 45 s (7 steps) on 16 vCPUs (AMD EPYC), summing to 6.2 min.", "r²SCAN single point with band energies, 3 runs (26 atoms): from 9 s (40 k-points, bands at 39 k-points) to 13 s (36 k-points, bands at 76 k-points) on 16 vCPUs (AMD EPYC), summing to 32 s.", "Together these used 1.8 vCPU-hours."]}}